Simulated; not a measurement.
{"formula": "Sr2NiIr3Ga4", "space_group": "P-4m2", "property": "plasma frequency and Fermi velocity", "method": {"name": "r²SCAN", "program": "The DFT code and BoltzTraP2 26.3.1", "known_error": "In our tests on 28 metals, its plasma frequencies missed the measured ones by 13% in the median and were mostly too high, most of all in the magnets Fe and FeSn, at 1.7 and 2.6 times the measured."}, "notes": ["BoltzTraP2 interpolated the bands from 126 irreducible k-points. The sums over the Fermi surface are at 300 K, without spin–orbit coupling. The plasma frequency is Drude's, unscreened. All electrons are taken to have one mean free path λ, which isn't calculated. Correlations that make electrons heavier are left out."], "structure": {"cell": {"a": 4.255, "c": 10.319}, "sites": [["Sr", "2g", 0, 0.5, 0.2449], ["Ni", "1a", 0, 0, 0], ["Ir", "1b", 0.5, 0.5, 0], ["Ir", "2g", 0, 0.5, 0.6315], ["Ga", "1c", 0.5, 0.5, 0.5], ["Ga", "1d", 0, 0, 0.5], ["Ga", "2g", 0, 0.5, 0.8786]], "relaxed_in": "r²SCAN", "starting_structure": "a calculated one from the Alexandria database"}, "values": {"plasma_frequency_eV": 3.58, "rms_fermi_velocity_1e5_m_per_s": 4.89, "resistivity_times_mean_free_path_1e-16_ohm_m2": 19.5, "lowest_plasma_frequency_eV": 3.1, "highest_plasma_frequency_eV": 3.79, "resistivity_times_mean_free_path_along_best_axis_1e-16_ohm_m2": 17.1, "resistivity_times_mean_free_path_along_worst_axis_1e-16_ohm_m2": 27.3}, "ground_state": {"method": "r²SCAN", "program": "dft", "energy_above_hull_meV_per_atom": 39, "magnetic_order": "none"}, "notes_on_the_results": {"notes": ["The plasma frequency is 3.79 eV in the ab plane and 3.10 along c, with a root mean square of 3.58. On their own k-mesh, these sums have 0.38 states per eV and atom at the Fermi level.", "The resistivity times λ is 17.1 × 10⁻¹⁶ Ω m² in the ab plane and 27.3 along c, with a harmonic mean of 19.5."]}, "run_times": {"this_property": ["r²SCAN single point with band energies (10 atoms, 256 k-points, bands at 50 k-points): 27 s on 4 vCPUs (AMD EPYC).", "r²SCAN single point with band energies, 2 runs (10 atoms, 256 k-points): 18 s (bands at 126 k-points) and 31 s (bands at 320 k-points) on 16 vCPUs (AMD EPYC).", "BoltzTraP2, band interpolation and Boltzmann transport, 2 runs (10 atoms, 10 bands): 5 s (50 irreducible k-points) and 7 s (126 irreducible k-points) on 4 vCPUs (AMD EPYC).", "Together these used 16 vCPU-minutes."]}}